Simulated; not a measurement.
{"formula": "La6RhO12", "space_group": "R-3", "property": "magnetocrystalline anisotropy and orbital moments", "method": {"name": "r²SCAN with spin–orbit coupling, in the projected form, by second variation", "program": "dft", "known_error": "Our tests hardly cover such a crystal, and so don't give its error. r²SCAN has no unique form for spins that can tilt. On 60 random magnets with small cells, in the DFT code but with older PAW data and coarser k-meshes, the spin–orbit part in its multicollinear form, which we trust less, differed from the projected form's by a median of 21%, and had the other sign for 6. In the projected form, second variation came within 10% of self-consistent runs for 56 of the 58 of those that had both."}, "notes": ["These values belong to the calculated collinear order, which may well not be the real one, and another order would have others.", "With 4d and 5d ions we have set three insulators against measurements, whose sizes are uncertain by a factor of two or three. For SrRu₂O₆ and NaOsO₃ r²SCAN gave the measured easy axis, but a smaller size, by up to about five times, or fifteen with canting left out. For (NH₄)₂ReF₆, with rubidium standing in for its ammonium, it gave about twice the size that a powder's susceptibility suggests, and the other sign.", "The anisotropy is for 0 K, and includes the dipolar energy. We haven't tested the orbital moments against measurements.", "An element's sites are numbered as they come in the structure.", "The remaining notes are on the crystal's structure and ground state.", "r²SCAN can choose the wrong magnetic order, or give one to a crystal that really has none."], "caution": "The crystal's structure or ground state is in some doubt; see the notes after the results.", "structure": {"cell": {"a": 10.286, "c": 9.934}, "sites": [["La", "18f", 0.0486, 0.2566, 0.6489], ["Rh", "3a", 0, 0, 0], ["O", "18f", 0.0381, 0.2281, 0.4052], ["O", "18f", 0.0428, 0.178, 0.894]], "relaxed_in": "r²SCAN", "starting_structure": "a calculated one from the Alexandria database"}, "values": {"anisotropy_constant_MJ_per_m3": 0.63, "anisotropy_energy_meV_per_magnetic_atom": 1.2, "easy_axis": "c", "direction_is_clear_of_the_known_error": null, "spin_magnetisation_T": 0.12, "orbital_moments_μB": {"spins along c": {"Rh": 0.005, "O2": 0.006}, "spins along a": {"Rh": 0.014, "O2": 0.005}}}, "ground_state": {"method": "r²SCAN", "program": "dft", "energy_above_hull_meV_per_atom": 45, "magnetic_order": "ferromagnetic", "kind_of_order_is_decided_in_this_method": false}, "notes_on_the_results": {"notes": ["These values may be far off, even in sign, since it is an insulator whose Rh has a d orbital of the minority spin that is 54% full.", "Spin–orbit coupling is added to the collinear state by second variation. In r²SCAN the spin moments within atomic spheres are Rh 1.31, O2 0.18 μB. Without spin–orbit coupling, and on a rough k-mesh, the gap is about 0.8 eV.", "The easy axis comes out as c. Spins at right angles to it, along a, cost 1.19 meV per magnetic atom more, so K = 0.63 MJ/m³.", "In meV per magnetic atom, the energy along a less that along c is made of +1.19 from spin–orbit coupling in second variation and +0.00 from the dipolar fields between the atoms (without a sample's shape). Half the change in each element's spin–orbit energy is La +0.25, Rh +0.87, O +0.07. That splits what two elements cause together equally between them, and would add up to the first part if second order were exact.", "Orbital moments are means over a site's atoms, projected on orthogonalised (Löwdin) atomic orbitals, in second variation, and positive where parallel to the atom's spin.", "The anisotropy field 2|K|/M would be 13.7 T and the hardness 7.70, but no field, magnetic hardness or energy product is given as a value where μ₀M is under 0.2 T.", "The dipolar part is summed over the spin density of the run without spin–orbit coupling. It leaves out each atom's field on itself, taking an atom to be all the points that lie nearest to it.", "In its projected form, r²SCAN sees the spin density only along the direction that is being tested, so a tilt of the spins away from that direction has no exchange field.", "The finest k-mesh has 432 points, with a smearing of 0.05 eV. The directions are compared by their free energies at that smearing. The PAW data and the cutoff, of 594 eV, are the defaults of the DFT code.", "The remaining notes are on the crystal's structure and ground state.", "The magnetic order is undecided, since the lowest states are too close to rank with confidence.", "The gap depends on the order: in r²SCAN and on the same k-points, another state, with opposed spins and no net moment, has a gap that is 0.06 eV wider.", "Without a U, the gap in r²SCAN of a compound with moments on an open d shell can be several times too narrow.", "The ground state leaves out spin–orbit coupling, which is strong on Rh, and can change or remove the moments, and with them the order and any gap."]}, "run_times": {"this_property": ["r²SCAN single point (19 atoms, 54 k-points, spin-polarised): 37 s on 4 vCPUs (Intel Xeon).", "NumPy and SciPy, dipolar sum over the spin density: 25 s on 4 vCPUs (Intel Xeon).", "r²SCAN single point with force-theorem magnetic anisotropy, continued from the converged state (19 atoms, 54 k-points, 432-point k-mesh for the non-self-consistent bands, spin-polarised): 5.3 min on 4 vCPUs (Intel Xeon).", "Together these used 25 vCPU-minutes."]}}